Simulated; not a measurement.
{"formula": "Y2MgSnO6", "space_group": "R3", "property": "band gap under pressure", "method": {"name": "r²SCAN, from cells of slightly less and more volume with the shape and atoms relaxed, at 0 K", "program": "dft", "known_error": "In our tests of r²SCAN on nine mostly stiff crystals without moments, the gap's dE/d ln V was on average 1.0 eV from the measured one and its dE/dP 7 meV per GPa, though a soft crystal's error per GPa can be many times that."}, "notes": ["The slopes leave out spin–orbit coupling, which can change them.", "The remaining notes are on the crystal's structure and ground state.", "The gap in r²SCAN is typically 20 to 30% too narrow, by our tests."], "structure": {"cell": {"a": 5.532, "c": 14.169}, "sites": [["Y", "3a", 0, 0, 0], ["Y", "3a", 0, 0, 0.5001], ["Mg", "3a", 0, 0, 0.2222], ["Sn", "3a", 0, 0, 0.7188], ["O", "9b", 0.0628, 0.3497, 0.7886], ["O", "9b", 0.0645, 0.7068, 0.2894]], "relaxed_in": "r²SCAN", "starting_structure": "a calculated one from the Alexandria database"}, "values": {"gap_slope_with_pressure_meV_per_GPa": 57.0, "gap_slope_with_log_volume_eV": -7.08, "least_direct_gap_slope_with_log_volume_eV": -6.4, "hydrostatic_bulk_modulus_GPa": 124}, "ground_state": {"method": "r²SCAN", "program": "dft", "energy_above_hull_meV_per_atom": 67, "band_gap_eV": 4.45, "band_gap_with_spin_orbit_eV": 4.45, "magnetic_order": "none"}, "notes_on_the_results": {"notes": ["With 2% less and more volume (steps of 0.02 in ln V), and the shape and atoms relaxed, the pressure changes by +2.57 and −2.40 GPa, which is a bulk modulus of 124 GPa. Each 1% of volume changes a by 0.20% and c by 0.60%.", "The r²SCAN gap changes by +142 meV when squeezed and by −141 meV when stretched, so dE/d ln V is −7.08 eV and dE/dP is 57.0 meV per GPa.", "The least direct gap changes by +128 meV when squeezed and by −128 meV when stretched, so its dE/d ln V is −6.40 eV and its dE/dP is 51.5 meV per GPa."]}, "run_times": {"this_property": ["r²SCAN relaxation in a fixed cell, 5 runs (10 atoms, 7×7×7 k-mesh): from 8 s (2 steps) to 15 s (5 steps) on 16 vCPUs (AMD EPYC), summing to 60 s.", "r²SCAN single point with band energies, 3 runs (10 atoms, 4×4×4 k-mesh, bands at 53 k-points): 10 s each on 4 vCPUs (AMD EPYC), summing to 30 s.", "Together these used 18 vCPU-minutes."]}}